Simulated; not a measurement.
{"formula": "MgAu11", "space_group": "Cmmm", "property": "optical response and colour of a metal", "method": {"name": "r²SCAN", "program": "dft", "known_error": "In our tests on 21 metals, its reflectance near 633 nm missed the measured one by 4 percentage points in the median, but by 19 to 28 in copper, TiN and AuAl₂, and in an earlier test by 38 in VN."}, "notes": ["The spectrum is that of independent particles, without local fields or spin–orbit coupling. The free electrons' damping isn't calculated, but taken as 0.1 eV. The transitions between bands are smeared by 0.1 eV, and their lifetimes, which would smooth peaks and dips, are left out.", "A reflectance is a flat surface's at normal incidence, and the colour is that of its mirror reflection in daylight. They and ε are means over polarisations. The film is free-standing and has that mean ε, and the sunlight is AM1.5G. The sphere is far smaller than the wavelength, and a value for a range is a mean over photon energy. The dip is the lowest clear local minimum from 390 to 750 nm, and its place is only rough.", "r²SCAN puts the filled d bands of Au too high, so any transitions from them begin too low, in a true metal by some tenths of an eV.", "The lowest plasmon is taken as the first energy at which ε₁ rises through zero with an ε₂ under 2, or under 5 if that zero is sharp."], "values": {"unscreened_plasma_energy_of_free_electrons_eV": 7.44, "least_unscreened_plasma_energy_over_polarisations_eV": 7.24, "polarisation_of_plasmon_and_onset": "none, as they are those of the mean ε", "lowest_plasmon_eV": null, "interband_onset_eV": null, "reflectance_percent": {"450 nm": 41, "550 nm": 67, "633 nm": 88, "650 nm": 89}, "permittivity_at_633_nm": {"ε1": -13, "ε2": 3.2}, "dip_in_reflectance": {"wavelength_nm": 470, "reflectance_percent": 41}, "interband_ε2": {"0.5 eV": 105, "0.75 eV": 28, "1 eV": 13, "1.25 eV": 7.3, "1.5 eV": 4.6, "2 eV": 2.4, "3 eV": 8.7, "5 eV": 4.5}, "plasmonic_quality_−ε1/ε2_at_633_nm": 4.0, "colour_CIELAB": {"L*": 86, "a*": 11, "b*": 26, "C*": 28}, "sunlight_absorbed_by_an_opaque_piece_percent": 21, "daylight_through_a_10_nm_film_percent": 58, "width_of_hyperbolic_range_eV": 0.0, "absorption_of_a_small_sphere_in_water_um2_per_um3": {"400 to 700 nm": 31, "700 to 1350 nm": 1.2}, "mean_interband_ε2_from_800_to_2500_nm": 23}, "structure": {"cell": {"a": 4.064, "b": 12.45, "c": 8.277}, "sites": [["Mg", "2a", 0, 0, 0], ["Au", "2d", 0, 0, 0.5], ["Au", "4i", 0, 0.3369, 0], ["Au", "4j", 0, 0.3342, 0.5], ["Au", "4l", 0, 0.5, 0.2445], ["Au", "8n", 0, 0.1658, 0.248]], "relaxed_in": "r²SCAN", "starting_structure": "a guess, made by putting other elements into another crystal's structure, and relaxing or resizing it with learned potentials"}, "ground_state": {"method": "r²SCAN", "program": "dft", "energy_above_hull_meV_per_atom": 3, "magnetic_order": "none"}, "notes_on_the_results": {"notes": ["The free electrons' plasma energy is 7.44 eV (7.2 along a, 7.6 along b and 7.5 along c). The mean ε₁ first rises through zero at 5.23 eV, but with an ε₂ of 4.3 that is too damped to count as a plasmon. With such a loss a zero counts only if its width is under a fifth of its energy, and this one's width is 4.66 eV. The mean ε has no plasmon up to 22 eV.", "Up to 8 eV, the mean ε₂ of the transitions between bands has a local peak of 8.7 at 3.1 eV. It is already over 1 at 0.3 eV, the lowest energy that is looked at, so no onset is given.", "Between 0.5 and 5 eV, a small sphere of it in water absorbs with its most prominent peak at 2.32 eV, where its cross-section for each volume is 56 μm² per μm³ and ε is −4.4 + 4.0i for the polarisation that absorbs most. By 5 eV that cross-section has risen further, to 80. The sphere's plasmon needs ε₁ near −3.5 and a small ε₂.", "From 5.19 eV to 5.28 eV, ε₁ is negative for one polarisation and positive for another. But to count as hyperbolic it has to be larger in size than ε₂ in both, and no such range is 0.05 eV wide. Within that stretch it comes nearest at 5.23 eV, where ε is −0.10 + 4.3i along a, 0.11 + 4.3i along b and −0.01 + 4.3i along c."]}, "run_times": {"this_property": ["r²SCAN single point with independent-particle optics (12 atoms, 288 k-points, 144-point k-mesh for the optics, 175 bands, k·p interpolation between the k-points): 2.8 min on 4 vCPUs (AMD EPYC)."]}}